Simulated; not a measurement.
{"formula": "SrCaV2O6", "space_group": "Pmc2_1", "property": "a calculation that gave no result", "of": {"calculation": "magnetocrystalline anisotropy", "settings": {"functional": "r2SCAN", "self-consistent": false}}, "method": {"name": "magnetocrystalline anisotropy, for the crystal as relaxed in r²SCAN+U (U = 1 eV on V)", "program": "dft"}, "notes": ["The remaining notes are on the crystal's structure and ground state.", "r²SCAN+U can choose the wrong magnetic order, or give one to a crystal that really has none.", "A U can give moments to a compound with one d electron that really has none, as it does the metal SrVO₃, and VO₂, whose ions really pair."], "structure": {"cell": {"a": 7.793, "b": 5.37, "c": 5.335}, "sites": [["Sr", "2a", 0, 0.2481, 0], ["Ca", "2b", 0.5, 0.2476, 0.034], ["V", "4c", 0.2547, 0.2485, 0.5128], ["O", "2a", 0, 0.2844, 0.5135], ["O", "2b", 0.5, 0.1979, 0.5042], ["O", "4c", 0.2359, 0.0359, 0.2421], ["O", "4c", 0.2786, 0.4639, 0.7803]], "relaxed_in": "r²SCAN+U (U = 1 eV on V)", "starting_structure": "a calculated one from the Alexandria database"}, "ground_state": {"method": "r²SCAN+U", "program": "dft", "energy_above_hull_meV_per_atom": 30, "magnetic_order": "antiferromagnetic"}, "notes_on_the_results": {"notes": ["The anisotropy is not settled, since the spins' response to spin–orbit coupling comes out unstable. An unstable response may be the method's fault, or the calculated collinear order may be no minimum."]}, "run_times": {"this_calculation": ["r²SCAN single point with force-theorem magnetic anisotropy, stopped by an error, 3 runs (20 atoms, 64 k-points, spin-polarised): 59 s to 3.4 min each on 16 vCPUs (AMD EPYC), summing to 5.6 min."]}}